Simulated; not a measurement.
{"formula": "MgPtNbO6", "space_group": "P4_2nm", "property": "surface energy and work function", "of": {"face": "(0 0 1)", "terminations": ["half a plane of MgO2, with NbO2 at 1.58 Å beneath it as cut", "half a plane of MgO2, with PtO2 at 1.60 Å beneath it as cut"]}, "method": {"name": "r²SCAN on a slab", "program": "dft", "known_error": "In our r²SCAN tests on four faces of Fe and Ni, work functions were 0.25 to 1.0 eV too low, and Fe's mean surface energy matched measurement; other magnets' are untested."}, "notes": ["The slab was started in the crystal's magnetic order, and no other was tried at the face.", "The surface stress is rough: in our test on one face of a metal, it went from 0.8 to 1.9 N/m with the mesh and the thickness.", "The cut leaves half of one plane on each side, and a face that ends in a whole plane can have very different values.", "The cut breaks 9.2 Mg–O (2.05 to 2.11 Å), 4.6 Nb–O (2.01 Å) and 4.6 Pt–O (1.98 Å) bonds per nm², for the two new faces together.", "The slab's two sides differ, so its energy and stress are their means, and any pair of numbers is in the order of the terminations.", "The slab is bare and stoichiometric. A learned potential (PET-OMat) chose its cut and starting positions, from which r²SCAN relaxed it, with its middle held. A reconstruction may have been missed, and no other thickness was tried.", "The values leave out spin–orbit coupling.", "The remaining notes are on the crystal's structure and ground state.", "Without a U, r²SCAN can turn an insulating oxide or halide with moments into a metal.", "r²SCAN can give a metal moments that are too large, or that the real one lacks, and can choose the wrong order."], "values": {"mean_surface_energy_J_per_m2": 1.59, "work_function_eV": [5.8, 5.44], "mean_tensile_surface_stress_averaged_over_directions_N_per_m": 0.9, "outer_atoms_move_out_from_slab_middle_A": [{"O": -0.05, "Mg": -0.19}, {"O": -0.04, "Mg": -0.19}]}, "structure": {"cell": {"a": 4.67, "c": 9.23}, "sites": [["Mg", "2a", 0, 0, 0], ["Pt", "2a", 0, 0, 0.3314], ["Nb", "2a", 0, 0, 0.6702], ["O", "4c", 0.1879, 0.1879, 0.4991], ["O", "4c", 0.1973, 0.1973, 0.1715], ["O", "4c", 0.2041, 0.2041, 0.8237]], "relaxed_in": "r²SCAN", "starting_structure": "a calculated one from the Alexandria database", "slab": {"atoms": 72, "thickness_A": 18.5, "surface_cell": {"a": 4.67, "b": 9.34, "gamma": 90.0}}}, "ground_state": {"method": "r²SCAN", "program": "dft", "energy_above_hull_meV_per_atom": 88, "magnetic_order": "ferromagnetic"}, "notes_on_the_results": {"notes": ["Another cut of this face gives 1.73 J/m², as the mean of its two sides.", "The remaining notes are on the crystal's structure and ground state.", "Spin–orbit coupling takes the ground state's density of states at the Fermi level from 0.27 to 0.48 per eV per atom.", "Spin–orbit coupling takes the ground state's largest spin moment from 0.28 to 0.19 μB."]}, "run_times": {"this_property": ["The learned potential PET-OMat, first guess at the structure, which DFT may not use (18 atoms): 15 s on 4 vCPUs (AMD EPYC).", "The learned potential PET-OMat, screening and relaxations of candidate slabs, 4 runs: from 2.1 min (at most 96 atoms, 1 face) to 8.0 min (at most 96 atoms, 12 faces) on 16 vCPUs (AMD EPYC), summing to 17 min.", "r²SCAN relaxation in a fixed cell, 5 runs (spin-polarised, cell with vacuum): from 1.7 min (36 atoms, 64 k-points, 6 steps) to 7.4 min (72 atoms, 32 k-points, 6 steps) on 16 vCPUs (Intel Xeon), summing to 23 min.", "r²SCAN single point, 9 runs (spin-polarised): from 74 s (18 atoms, 1,152 k-points) to 11 min (72 atoms, 72 k-points, cell with vacuum) on 16 vCPUs (Intel Xeon), summing to 43 min.", "Together these used 22 vCPU-hours.", "These runs were for 5 cuts of its faces together."]}}